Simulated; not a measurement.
{"formula": "Ba5Sc6O14", "space_group": "Cmc2_1", "property": "Pockels effect", "method": {"name": "r²SCAN perturbation theory for χ⁽²⁾, the Raman tensors, the Born charges and the vibrations at Γ, in a clamped cell at 0 K and at low optical frequency", "program": "The DFT code, with our own scripts for combining those by Veithen, Gonze and Ghosez's formula", "known_error": "In our tests on ten bulk crystals with gaps over 1.5 eV in r²SCAN, a main entry was typically 16% from the measured one and 0.6 to 1.3 times it, but three or four times off against films of AlN and GaN, and other entries were rougher."}, "notes": ["r is in Voigt's notation, with x, y and z along a, b and c. Symmetry gives the entries that aren't listed, and all change sign in the inverted crystal.", "Each largest value is over all polarisations of the light and directions of the field. The field's sense, which isn't given, is the one that makes r positive, and its parts' signs follow that.", "A field E changes the refractive index n by −n³rE/2.", "A direction in square brackets is a lattice vector's.", "The remaining notes are on the crystal's structure and ground state.", "The gap in r²SCAN is typically 20 to 30% too narrow, by our tests."], "structure": {"cell": {"a": 12.933, "b": 12.187, "c": 11.664}, "sites": [["Ba", "4a", 0, 0.0198, 0], ["Ba", "8b", 0.1402, 0.3266, 0.0441], ["Ba", "8b", 0.1563, 0.3769, 0.4769], ["Sc", "4a", 0, 0.2021, 0.2934], ["Sc", "4a", 0, 0.487, 0.7674], ["Sc", "8b", 0.1412, 0.1496, 0.7326], ["Sc", "8b", 0.242, 0.0985, 0.2647], ["O", "4a", 0, 0.1326, 0.6734], ["O", "4a", 0, 0.1955, 0.1278], ["O", "4a", 0, 0.3609, 0.3285], ["O", "4a", 0, 0.4976, 0.6005], ["O", "8b", 0.1274, 0.1455, 0.3682], ["O", "8b", 0.1287, 0.4363, 0.8491], ["O", "8b", 0.1566, 0.1467, 0.8989], ["O", "8b", 0.218, 0.2775, 0.6644], ["O", "8b", 0.2214, 0.0269, 0.6597]], "relaxed_in": "r²SCAN", "starting_structure": "a calculated one from the Alexandria database"}, "values": {"largest_r_pm_per_V": 2.09, "largest_n3r_pm_per_V": 13.2, "largest_n3r_over_the_permittivity_along_the_field_pm_per_V": 0.96, "of_the_largest_r": {"light_polarised": "along [011]", "field": "at θ = 84° from z and φ = 90° from x", "electrons_part_pm_per_V": 0.43, "ions_part_pm_per_V": 1.66, "clamped_permittivity_along_the_field": 17.2, "vibrations_that_give_most": [{"frequency_cm-1": 538, "part_pm_per_V": 0.57, "kinetic_energy": "74% on O and 26% on Sc"}, {"frequency_cm-1": 252, "part_pm_per_V": -0.46, "kinetic_energy": "78% on O and 17% on Sc"}, {"frequency_cm-1": 78, "part_pm_per_V": 0.43, "kinetic_energy": "66% on Ba, 23% on O and 11% on Sc"}]}, "of_the_largest_n3r_over_the_permittivity": {"light_polarised": "along a", "field": "along c", "refractive_index": 1.86, "r_pm_per_V": 1.4, "electrons_part_pm_per_V": 0.47, "ions_part_pm_per_V": 0.94, "clamped_permittivity_along_the_field": 9.41, "vibrations_that_give_most": [{"frequency_cm-1": 156, "part_pm_per_V": 0.44, "kinetic_energy": "72% on O, 17% on Sc and 11% on Ba"}, {"frequency_cm-1": 204, "part_pm_per_V": -0.32, "kinetic_energy": "73% on O and 22% on Sc"}]}, "r_pm_per_V": {"r42": 2.08, "r13": -1.4, "r51": -0.88, "r23": 0.8, "r33": -0.4}, "electrons_parts_pm_per_V": {"r42": 0.4, "r13": -0.47, "r51": -0.47, "r23": 0.4, "r33": 0.03}, "ions_parts_pm_per_V": {"r42": 1.67, "r13": -0.94, "r51": -0.4, "r23": 0.4, "r33": -0.43}, "refractive_indices_for_light_polarised": {"along a": 1.86, "along b": 1.852, "along c": 1.846}}, "ground_state": {"method": "r²SCAN", "program": "dft", "energy_above_hull_meV_per_atom": 128, "magnetic_order": "none"}, "notes_on_the_results": {"notes": ["The electrons' response keeps r²SCAN's own gap, which is about 4.2 eV on its k-mesh, though a mesh can miss the band edges. The cell is clamped, as above its acoustic resonances, so the part that a piezoelectric strain adds is left out.", "The product n³r is largest for about the same light and field as r."]}, "run_times": {"this_property": ["r²SCAN DFPT Raman tensors and χ⁽²⁾ with their ground state (50 atoms, 2×2×2 k-mesh, 18-point k-mesh for the density and further k-points of its own for the field's response): 4.8 min on 16 vCPUs (Intel Xeon).", "r²SCAN DFPT Γ-point phonons, permittivity and Born charges with their ground state (50 atoms, 16 k-points, further k-points of its own for the field's response): 6.9 min on 16 vCPUs (AMD EPYC).", "Together these used 3.1 vCPU-hours."]}}